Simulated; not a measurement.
{"formula": "V2MoSe2S4", "space_group": "P3m1", "property": "band gap", "method": {"name": "HSE06, without phonons or spin–orbit coupling", "program": "dft", "known_error": "In our tests HSE06 left no gap in two magnets that are measured to have one of about 1 eV or more."}, "notes": ["The calculation keeps the crystal's symmetry, so it could miss a gap that needs orbitals or charges to order, or atoms to pair.", "The remaining notes are on the crystal's structure and ground state.", "r²SCAN+rVV10 can give a metal moments that are too large, or that the real one lacks, and can choose the wrong order."], "caution": "The crystal's structure or ground state is in some doubt; see the notes after the results.", "structure": {"cell": {"a": 3.221, "c": 19.275}, "sites": [["V", "1a", 0, 0, 0], ["V", "1b", "1/3", "2/3", 0.3143], ["Mo", "1a", 0, 0, 0.6426], ["Se", "1b", "1/3", "2/3", 0.555], ["Se", "1b", "1/3", "2/3", 0.7301], ["S", "1a", 0, 0, 0.2381], ["S", "1a", 0, 0, 0.3906], ["S", "1b", "1/3", "2/3", 0.0763], ["S", "1b", "1/3", "2/3", 0.9237]], "relaxed_in": "r²SCAN+rVV10", "starting_structure": "a calculated one from the Alexandria database"}, "values": {"band_gap_eV": 0.0}, "ground_state": {"method": "r²SCAN+rVV10", "program": "dft", "energy_above_hull_meV_per_atom": 56, "band_gap_eV": 0.0, "magnetic_order": "ferrimagnetic", "kind_of_order_is_decided_in_this_method": false}, "notes_on_the_results": {"notes": ["The bands touch, cross or nearly do, so any gap is under 0.05 eV.", "The band edges aren't followed once the gap has closed, so how far the bands overlap or have crossed is unknown.", "Neither spin has a gap at the Fermi level in HSE06.", "The remaining notes are on the crystal's structure and ground state.", "The magnetic order is undecided, since the lowest states are too close to rank with confidence. Its opposed V moments are equal, as in an antiferromagnet, and it counts as ferrimagnetic only because no symmetry relates their sites.", "The ground state's bands, in r²SCAN+rVV10, touch or overlap only slightly, and that functional can close a real gap."]}, "run_times": {"this_property": ["HSE06 single point with band energies, 3 runs (9 atoms, 144 k-points, spin-polarised): from 1.7 min (bands at 15 k-points) to 2.5 min (bands at 5 k-points) on 16 vCPUs (AMD EPYC), summing to 6.1 min.", "PBEsol+U single point, 4 runs (9 atoms, 25 k-points, spin-polarised): 12 to 37 s each on 4 vCPUs (AMD EPYC), summing to 82 s.", "PBEsol+U search for the lowest filling of the orbitals (9 atoms, 25 k-points, spin-polarised, light settings): 70 s on 4 vCPUs (AMD EPYC).", "HSE06 single point with band energies (9 atoms, 144 k-points, bands at 5 k-points, spin-polarised): 2.3 h on 16 vCPUs (AMD EPYC).", "Together these used 39 vCPU-hours."]}}